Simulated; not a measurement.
{"formula": "RbLi4Cu3F12", "space_group": "Im-3", "property": "band gap", "method": {"name": "HSE06, without phonons or spin–orbit coupling", "program": "The DFT code, with its own PAW data", "known_error": "In our tests on 44 magnetic insulators of 3d metals, HSE06 missed the measured gap, mostly an edge of absorption, by 0.7 eV on average, and was usually too wide."}, "notes": ["HSE06 can hold up moments and open a false gap in a compound of more than divalent copper that is really a metal.", "The remaining notes are on the crystal's structure and ground state.", "Without a U, r²SCAN can turn an insulating oxide or halide with moments into a metal.", "r²SCAN can give a metal moments that are too large, or that the real one lacks, and can choose the wrong order."], "caution": "The crystal's structure or ground state is in some doubt; see the notes after the results.", "values": {"band_gap_eV": 0.48, "gap_type": null, "least_direct_gap_eV": null, "sizes_of_the_largest_moments_within_atomic_spheres_μB": {"Cu": 0.82}}, "structure": {"cell": {"a": 7.533}, "sites": [["Rb", "2a", 0, 0, 0], ["Li", "8c", 0.25, 0.25, 0.25], ["Cu", "6b", 0, 0.5, 0.5], ["F", "24g", 0, 0.1734, 0.3261]], "relaxed_in": "r²SCAN", "starting_structure": "a calculated one from the Alexandria database"}, "ground_state": {"method": "r²SCAN", "program": "dft", "energy_above_hull_meV_per_atom": 43, "band_gap_eV": 0.0, "magnetic_order": "ferromagnetic", "kind_of_order_is_decided_in_this_method": false}, "notes_on_the_results": {"notes": ["By itself the majority spin has a gap of 0.50 eV, and the minority spin one of 0.81.", "The band edges were sought over the whole zone, but the least direct gap wasn't.", "HSE06's state is the lowest that the DFT code found in a search among other orbitals, spin states and valences, in the ground state's cell and magnetic order.", "It lies 3.5 meV per atom below the state that HSE06 reaches without a search, which has no gap.", "Atoms of Cu whose moments are alike in size in r²SCAN, at about 0.52 μB, have from 0.00 to 0.82 μB in it.", "Its electrons have less symmetry than the structure, which wasn't relaxed in that state.", "A distortion would probably widen the gap.", "The search can miss a lower state, and doesn't try orders of the charges or orbitals that need a larger cell.", "The gap is from a k-mesh of 64 points, and changes by under 1% on one of 216.", "The remaining notes are on the crystal's structure and ground state.", "The magnetic order is undecided, since the lowest states are too close to rank with confidence.", "The ground state's Fermi level lies less than 0.1 eV above a gap of about 0.5 eV, with 2 electrons between them for every 20 atoms, and less than 0.1 eV below a gap of about 1.7 eV, with 1 hole between them for every 20 atoms. A functional without exact exchange, or a high symmetry, can spread out a carrier that the real crystal traps."]}, "run_times": {"this_property": ["HSE06 single point (20 atoms, 4×4×4 k-mesh, spin-polarised): 39 s on 16 vCPUs (Intel Xeon).", "HSE06 search for a lower state of the electrons (20 atoms, 4×4×4 k-mesh, spin-polarised): 11 min on 16 vCPUs (Intel Xeon).", "HSE06 single point with a search for the band edges (20 atoms, 4×4×4 k-mesh, spin-polarised): 58 s on 16 vCPUs (Intel Xeon).", "HSE06 single point with a search for the band edges, on a denser k-mesh (20 atoms, 6×6×6 k-mesh, spin-polarised): 3.1 min on 16 vCPUs (Intel Xeon).", "Together these used 4.1 vCPU-hours."]}}